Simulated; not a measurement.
{"formula": "Ag4SiO4", "space_group": "P4_2/n", "property": "Bader charges", "method": {"name": "r²SCAN, with Bader's analysis of the density", "program": "our DFT code", "known_error": "In our tests on over 100 crystals, our DFT code's and VASP's mean charges of an element differed by 0.01 e in the median, and by about 0.3 e at most, in perchlorates, where our DFT code's match a calculation with all the electrons."}, "notes": ["A Bader charge is not an oxidation state: in a salt it's usually smaller, and in an alloy it also counts how the atoms share the space.", "Our own script averages the atoms' charges, and gives any maximum of the density on a bond between two like atoms of a non-metal or metalloid to those atoms.", "The remaining notes are on the crystal's structure and ground state.", "r²SCAN puts Cu's and Ag's filled d levels too high, so such a compound's gap is typically 0.8 to 1.5 eV too narrow, and can close."], "values": {"mean_charges_e": {"Ag": 0.58, "Si": 3.3, "O": -1.41}, "mean_basin_volumes_Å3": {"Ag": 19.0, "Si": 2.8, "O": 13.0}}, "structure": {"origin_choice": 2, "cell": {"a": 7.413, "c": 4.761}, "sites": [["Ag", "8g", 0.0733, 0.6389, 0.2081], ["Si", "2a", 0.25, 0.25, 0.25], ["O", "8g", 0.0793, 0.1872, 0.0549]], "relaxed_in": "r²SCAN", "starting_structure": "a measured one from the Crystallography Open Database"}, "ground_state": {"method": "r²SCAN", "program": "our DFT code", "energy_above_hull_meV_per_atom": 0, "magnetic_order": "none"}, "run_times": {"this_property": ["Our DFT code, r²SCAN single point with Bader charges (18 atoms, 144 k-points): 22 s on 4 vCPUs (AMD EPYC)."]}}